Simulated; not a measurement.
{"formula": "V6O5F19", "space_group": "P1", "property": "relaxed structure and formation energy", "method": {"name": "r²SCAN+U+rVV10 (U = 1 eV on V)", "program": "dft", "known_error": "On oxides and halides with a U in our tests, it missed measured formation enthalpies by 0.03 eV per atom and volumes by 2% on average; but in 131 F-rich crystals, r²SCAN+rVV10, mostly without a U, made every volume smaller than the measured one, by 6% on average. Its competing phases and elements may have used any of our builds. Put on one zero, their energies agreed within 0.13 meV per atom in nine of ten, but about one magnetic run in fifty ended in another state."}, "notes": ["The energies of the metals with a U, and of O₂, F₂ and Cl₂, each have a shift that is fitted to measured formation enthalpies.", "In our tests on fluorides of Cr and Co, the method favoured the metal's higher valence by about 0.2 eV per metal atom, which bears on the energy above the hull.", "A label such as V1 counts that element's sites, in the structure's order.", "The formation energy is relative to V's fitted energy, O₂'s fitted energy and F₂'s fitted energy.", "Its gap is called direct or indirect in the zone of the magnetic cell, which is twice as large as the crystal's primitive cell and folds its bands.", "In our tests on five chlorides and bromides, the gap in r²SCAN with a U was up to 1.5 eV too narrow. We have tested no fluoride, whose gap may be several eV too narrow.", "r²SCAN+U+rVV10 can choose the wrong magnetic order, or give one to a crystal that really has none.", "A U can give moments to a compound with one d electron that really has none, as it does the metal SrVO₃, and VO₂, whose ions really pair."], "caution": "Some of these results are doubtful; see the notes after them.", "values": {"formation_energy_eV_per_atom": -2.732, "energy_above_hull_meV_per_atom": 15, "band_gap_eV": 1.81, "gap_is_direct": true, "least_direct_gap_eV": 1.81, "density_g_per_cm3": 3.48, "volume_Å3_per_atom": 11.88, "magnetic_order": "antiferromagnetic", "kind_of_order_is_decided_in_this_method": true, "net_moment_μB_per_formula_unit": 0.0, "dimensions_of_bonding": 2, "is_polar": true, "nearest_neighbours_Å": {"V–O": 1.59, "V–F": 1.73}, "neighbours": {"V1": "1 O at 1.59 Å and 5 F (4 at 1.74 to 1.91 and 1 at 2.32 Å) [VOF₅ octahedron, uneven bonds, angles 76 to 104°]", "V2, V3, V5 and V6": "2 O (1 at 1.60 and 1 at 2.05 to 2.11 Å) and 4 F (3 at 1.74 to 1.77 and 1 at 2.31 to 2.42 Å) [VO₂F₄ octahedron, uneven bonds, angles 75 to 105°]", "V4": "5 F (2 at 1.73, 1 at 1.79 and 2 at 1.95 Å) and 1 O at 2.12 Å [VF₅O octahedron, uneven bonds, angles 82 to 98°]", "O1, O2, O3, O4 and O5": "2 V (1 at 1.59 to 1.60 and 1 at 2.05 to 2.12 Å) (175 to 179° apart)", "F1, F2, F3, F9, F10, F11, F12, F13, F14, F17, F18 and F19": "1 V at 1.73 to 1.74 Å", "F4, F5, F6, F7 and F16": "2 V (1 at 1.75 to 1.79 and 1 at 2.31 to 2.42 Å) (160 to 179° apart)", "F8 and F15": "2 V at 1.90 to 1.95 Å (169 to 170° apart)"}, "shortest_distances_of_other_pairs_Å": {"V–V": 3.65}, "lowest_mixture_of_other_formulas": [{"formula": "VOF3", "space_group": "P2_1/c", "share_of_atoms": 0.833, "formation_energy_eV_per_atom": -2.7, "structure_is_from": "our own calculations"}, {"formula": "VF4", "space_group": "P2_1/c", "share_of_atoms": 0.167, "formation_energy_eV_per_atom": -2.982}], "energy_above_that_mixture_meV_per_atom": 15}, "structure": {"cell": {"a": 5.476, "b": 5.475, "c": 12.203, "alpha": 77.06, "beta": 89.72, "gamma": 88.84}, "sites": [["V", "1a", 0, 0, 0], ["V", "1a", 0.0226, 0.6409, 0.6669], ["V", "1a", 0.4746, 0.9089, 0.3331], ["V", "1a", 0.5258, 0.5257, 1.0001], ["V", "1a", 0.5736, 0.1447, 0.6666], ["V", "1a", 0.9718, 0.3576, 0.3334], ["O", "1a", 0.2637, 0.116, 0.3329], ["O", "1a", 0.7813, 0.9347, 0.6657], ["O", "1a", 0.7646, 0.1562, 0.334], ["O", "1a", 0.8211, 0.4341, 0.667], ["O", "1a", 0.7952, 0.7983, -0.0009], ["F", "1a", 0.0487, 0.656, 0.8072], ["F", "1a", 0.0524, -0.0194, 0.1419], ["F", "1a", 0.0577, 0.3152, 0.4735], ["F", "1a", 0.2978, 0.2947, 1.0012], ["F", "1a", 0.3039, -0.023, 0.6664], ["F", "1a", 0.3079, 0.6389, 0.3326], ["F", "1a", 0.3012, 0.4715, 0.6677], ["F", "1a", 0.2781, 0.7881, 0.9998], ["F", "1a", 0.555, 0.1564, 0.8077], ["F", "1a", 0.5544, 0.4891, 0.1441], ["F", "1a", 0.5567, 0.8199, 0.4741], ["F", "1a", 0.5536, 0.3012, 0.5262], ["F", "1a", 0.5521, 0.6288, 0.8559], ["F", "1a", 0.5598, 0.9613, 0.1924], ["F", "1a", 0.7897, 0.282, 0.0005], ["F", "1a", 0.8032, 0.6366, 0.3338], ["F", "1a", 1.0515, 0.7929, 0.5263], ["F", "1a", 1.0546, 0.1265, 0.8586], ["F", "1a", 1.0544, 0.4546, 0.1927]], "relaxed_in": "r²SCAN+U+rVV10 (U = 1 eV on V)", "before_relaxation": {"source": "a calculated one from the Materials Project", "space_group": "P1", "cell": {"a": 5.305, "b": 5.526, "c": 14.817, "alpha": 79.82, "beta": 90, "gamma": 89.32}, "sites": [["V", "1a", 0, 0, 0], ["V", "1a", 0.0069, 0.6557, 0.666], ["V", "1a", 0.4854, 0.9135, 0.3249], ["V", "1a", 0.5194, 0.5327, 0.9955], ["V", "1a", 0.5491, 0.1573, 0.6656], ["V", "1a", 0.9843, 0.3448, 0.3352], ["O", "1a", 0.3068, 0.1663, 0.3084], ["O", "1a", 0.7345, 0.9108, 0.6875], ["O", "1a", 0.8078, 0.0955, 0.3518], ["O", "1a", 0.8243, 0.4118, 0.687], ["O", "1a", 0.8252, 0.7522, 0.0201], ["F", "1a", 0.1121, 0.695, 0.7759], ["F", "1a", 0.1226, 0.0225, 0.109], ["F", "1a", 0.1266, 0.3462, 0.4434], ["F", "1a", 0.2362, 0.3633, 0.9714], ["F", "1a", 0.2529, 0.0289, 0.6378], ["F", "1a", 0.2553, 0.6888, 0.3057], ["F", "1a", 0.3072, 0.5262, 0.638], ["F", "1a", 0.3118, 0.8487, 0.9721], ["F", "1a", 0.4483, 0.1951, 0.7763], ["F", "1a", 0.4584, 0.5142, 0.1138], ["F", "1a", 0.4742, 0.8232, 0.4454], ["F", "1a", 0.6152, 0.2783, 0.5495], ["F", "1a", 0.6259, 0.5977, 0.8807], ["F", "1a", 0.6295, 0.9186, 0.2166], ["F", "1a", 0.7303, 0.2309, 0.0212], ["F", "1a", 0.7525, 0.5758, 0.3535], ["F", "1a", 0.9457, 0.7816, 0.5497], ["F", "1a", 0.9525, 0.1082, 0.8819], ["F", "1a", 0.9725, 0.4401, 0.2148]]}}, "notes_on_the_results": {"notes": ["DFT reaches this structure both by itself and after a learned potential has taken the relaxation's first steps. No distortion of lower symmetry was looked for, except any that an order of spins or orbitals brings, so the crystal may be unstable against one.", "The hull is built from a list of measured and predicted phases of these elements, in the same method. Most of those were relaxed by a learned potential and then loosely by DFT, which in a few left the potential's cell as it was. Where a further search of such a phase's structure and magnetic order ended lower and lowers the hull, that result counts.", "The crystal's relaxation moved far from the starting structure.", "Through their 1 O and 5 F, V1 and V4 each share corners with 4 V (V–O/F–V 169 to 179°). Through their 2 O and 4 F, V2, V3, V5 and V6 each share corners with 4 V (V–O/F–V 160 to 176°).", "The strongest bonds, judged by their lengths, form layers, and the shortest contact between those is F–F at 2.76 Å.", "Another structure of this formula, one from the Materials Project in space group P1 too, lies 4 meV per atom above the crystal, which counts as a tie, and its volume is about 3% larger.", "Occupations of the d shells' natural orbitals, out of 1 for each spin, with U = 1 eV on V: V1, majority 0.36, 0.34 × 2, 0.28, 0.21 and minority 0.36, 0.33, 0.29 × 2, 0.21; V2, 0.35, 0.33, 0.31, 0.30, 0.22 in both spins; V3, 0.35, 0.33, 0.31, 0.29, 0.23 in both spins; V4, majority 0.97, 0.32, 0.24, 0.22 × 2 and minority 0.29, 0.21, 0.20, 0.18, 0.10. Other sites are left out.", "The electrons with a U may settle in several states, and this is the lowest that a search found in this cell."]}, "run_times": {"relaxation_and_ground_state": ["The learned potential PET-OMat, first guess at the structure, which DFT may not use (30 atoms): 19 s on 4 vCPUs (AMD EPYC).", "r²SCAN+U+rVV10 single point, 27 runs: from 9 s (30 atoms, 24 k-points, spin-polarised, light settings) to 85 s (60 atoms, 30 k-points, spin-polarised, light settings) on 16 vCPUs, summing to 11 min.", "r²SCAN+U+rVV10 search for the lowest filling of the orbitals, 3 runs (spin-polarised, light settings): from 13 s (30 atoms, 9 k-points) to 43 s (60 atoms, 4 k-points) on 16 vCPUs, summing to 89 s.", "r²SCAN+U+rVV10 relaxation, 9 runs (spin-polarised): from 13 s (30 atoms, 24 k-points, 2 steps) to 6.0 min (60 atoms, 18 k-points, 14 steps) on 16 vCPUs, summing to 15 min.", "r²SCAN+U+rVV10 single point with band energies, 3 runs (60 atoms, 64 k-points, spin-polarised): from 1.9 min (bands at 30 k-points) to 6.2 min (bands at 45 k-points) on 16 vCPUs, summing to 14 min.", "Together these used 11 vCPU-hours."]}}